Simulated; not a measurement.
{"formula": "SiS2", "space_group": "P2_1/c", "property": "point defect", "of": {"defect": "Si on S's site", "site": ["S", "4e", 0.2286, 0.6065, 0.5115]}, "method": {"name": "r²SCAN+rVV10 supercell at one k-point, searched from several starting structures in PBEsol, corrected for its size, and set against HSE06's band edges", "program": "VASP 6.6.1, with our DFT code for the band edges and the permittivity, and pydefect 0.10.1 for the correction", "known_error": "This sort of defect wasn't checked systematically, but donors' levels deeper than 0.1 eV were 0.4 eV from measured ones on average, and anion vacancies' 0.6 eV; formation energies were 0.5 eV off for Schottky and Frenkel pairs, nearly all in halides, and a like calculation of neutral oxygen vacancies was 0.8 eV off."}, "notes": ["Charges from +4 to −2 were calculated, in a supercell of 48 atoms whose images lie 10.8 Å apart. There, at one mean-value k-point, away from Γ, VASP relaxed 22 defect structures with PBEsol, and then, with r²SCAN+rVV10, the best at each charge that the defect held. A relaxation stops, often at its first step in the second functional, once it is predicted to gain under 4 meV more in the first or 8 meV in the second, and that gain is counted. One that runs out of steps may have up to 50 meV left. The size correction (after Kumagai and Oba) uses a static permittivity of 4.1 to 6.7 by axis. Of two sites it is on the one that is lowest at a charge of −2, by 0.04 eV in PBEsol. Its other charges were started only there, and on another site its levels may differ.", "The remaining notes are on the crystal's structure and ground state.", "The gap in r²SCAN+rVV10 is typically 20 to 30% too narrow, by our tests."], "caution": "Some of these results are doubtful; see the notes after them.", "values": {"host_band_gap_eV": 4.08, "stable_charges": [4, 3, 2, 1, 0, -1], "further_charges_may_be_stable": true, "transition_levels": [{"charges": "+4/+3", "above_valence_band_eV": 0.01, "below_conduction_band_eV": 4.07}, {"charges": "+3/+2", "above_valence_band_eV": 0.27, "below_conduction_band_eV": 3.81}, {"charges": "+2/+1", "above_valence_band_eV": 0.67, "below_conduction_band_eV": 3.42}, {"charges": "+1/0", "above_valence_band_eV": 1.48, "below_conduction_band_eV": 2.6}, {"charges": "0/-1", "above_valence_band_eV": 2.7, "below_conduction_band_eV": 1.38}], "formation_energy_with_fermi_level_at_valence_band_top_eV": {"+4": 0.2, "+3": 0.21, "+2": 0.48, "+1": 1.14, "0": 2.62, "-1": 5.32, "-2": 9.45}, "formation_energy_with_fermi_level_in_mid_gap_eV": 2.62, "growth_for_these_energies": {"favours_the_defect": "most", "chemical_potentials_from_elements_at_0_K_eV": {"Si": 0.0, "S": -1.13}, "in_equilibrium_with": ["elemental Si"]}, "opposite_growth": {"chemical_potentials_from_elements_at_0_K_eV": {"Si": -2.26, "S": 0.0}, "in_equilibrium_with": ["elemental S"], "adds_to_formation_energy_eV": 3.39}, "unpaired_electrons": {"+4": 0, "+3": 1, "+2": 0, "+1": 1, "0": 0, "-1": 1}, "capture_of_a_carrier": {"charge_before": 1, "captures": "electron", "zero_phonon_line_eV": 2.6, "relaxation_energy_eV": 0.61, "mean_phonon_energy_meV": 36, "huang_rhys_factor": 16.7, "classical_barrier_to_nonradiative_capture_eV": 1.65, "emission_peak_if_radiative_eV": 2.0, "emission_width_at_300_K_eV": 0.45}}, "structure": {"cell": {"a": 6.192, "b": 7.814, "c": 5.843, "beta": 103.78}, "sites": [["Si", "4e", 0.1223, 0.1352, 0.1171], ["S", "4e", 0.2286, 0.6065, 0.5115], ["S", "4e", 0.2521, 0.1412, 0.4903]], "relaxed_in": "r²SCAN+rVV10", "starting_structure": "a calculated one from the Materials Project"}, "ground_state": {"method": "r²SCAN+rVV10", "program": "our DFT code", "energy_above_hull_meV_per_atom": 0, "magnetic_order": "none"}, "notes_on_the_results": {"notes": ["Aligned by the mean electrostatic potential, HSE06's valence-band top lies 0.45 eV below r²SCAN+rVV10's, and its conduction-band bottom 0.25 eV above r²SCAN+rVV10's, whose gap is 3.38 eV with the supercell's settings. Unless it is said below, a deep level stays put while those edges move, so its depth changes by that edge's shift.", "At a charge of −1, with one unpaired electron and 60% of the atoms' spin on one Si, it has 2 Si at 2.32 Å, where S had 2 Si at 2.14 Å, and lies 0.4 Å off the site. At a charge of 0, it has 2 Si at 2.41 to 2.43 Å and 1 S at 2.56 Å, where S had 2 Si at 2.14 Å, and lies 1.0 Å off the site. At a charge of +1, with one unpaired electron and 49% of the atoms' spin on one Si, it has 2 Si at 2.38 to 2.40 Å and 1 S at 2.39 Å, where S had 2 Si at 2.14 Å, and lies 1.1 Å off the site. At a charge of +2, it has 1 Si at 2.37 Å and 2 S at 2.42 Å, where S had 2 Si at 2.14 Å (of which 1 Si is now 4.39 Å away), and lies 1.4 Å off the site, and one Si atom has moved 1.1 Å away from the defect's site. At a charge of +3, with one unpaired electron and 67% of the atoms' spin on two Si and one S, it has 2 S at 2.38 Å and 1 Si at 2.53 Å, where S had 2 Si at 2.14 Å (of which 1 Si is now 4.81 Å away), and lies 1.8 Å off the site, and one Si atom has moved 1.0 Å away from the defect's site.", "At a charge of +1 the defect can capture an electron from the conduction-band bottom, which frees 2.60 eV. The atoms then move, by 2.4 amu^½ Å in mass-weighted distance, and give 0.61 eV to phonons, so the emission peaks at 2.00 eV. Of that relaxation, 0.09 eV is the correction for the cell's size, mostly for the ions' polarisation beyond it. The motion and its forces are only those within the cell. By the forces that set off that motion, the phonons' mean energy is 36 meV, and so the Huang–Rhys factor is 17. That makes the band 0.35 eV wide at half its height in the cold, and 0.45 eV at 300 K. The two states' parabolas cross 1.6 eV up, which is the classical barrier to capture without light. Any error in HSE06's gap passes into these energies. Stiff modes rule the phonons' mean energy, so the Huang–Rhys factor is a lower bound. In our tests in GaN, this method's emission peaks were 0.15 to 0.9 eV too low.", "That near the valence-band top, and at so high a charge, (+4/+3) and (+3/+2) may not lie in the gap at all, given the error of the correction for the cell's size.", "The size correction reaches 4.2 eV, so the energy at a charge of +4 and +3 is less sure. The level (+4/+3) lies inside r²SCAN's own valence band, and would leave the gap if it moved with that edge to HSE06's. The level (+3/+2) lies inside r²SCAN's own valence band, and would leave the gap if it moved with that edge to HSE06's. Its structure at a charge of +4 isn't described here, and may differ by bonds that are broken or made. No charge more positive than +4 was calculated, though it may reach one, so a level may be missing, and the formation energy too high. Only the nearest neighbours are listed, so longer bonds may be left out. HSE06 often makes so wide a gap too narrow, by a few tenths of an eV or, in the widest, by over 2 eV, so levels may lie further from one edge or both than is given, and one just inside the true gap may be missed. The edges' error also passes into the formation energies of charged states, and of those with a shallow or localised carrier."]}, "run_times": {"this_property": ["Our DFT code, r²SCAN single point, 2 runs (12 atoms): 7 s (36 k-points) and 8 s (150 k-points) on 4 vCPUs.", "Our DFT code, r²SCAN single point with band energies, 3 runs (12 atoms): from 8 s (36 k-points, bands at 20 k-points) to 20 s (36 k-points, bands at 109 k-points) on 4 vCPUs (Intel Xeon), summing to 38 s.", "Our DFT code, HSE06 single point with band energies (12 atoms, 20 k-points, bands at 5 k-points): 48 s on 16 vCPUs (AMD EPYC).", "Our DFT code, r²SCAN DFPT Γ-point phonons, permittivity and Born charges with their ground state (12 atoms, 36 k-points, further k-points of its own for the field's response): 50 s on 4 vCPUs (Intel Xeon 6975P-C).", "pydefect, finite-size charge corrections, 28 runs: 2 to 3 s each on 4 vCPUs, summing to 61 s.", "Its runs, timed or not, include those on the perfect crystal, and any on an element, but not those behind its hull of competing phases."]}}